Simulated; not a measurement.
{"formula": "Pd9Au2Zn", "space_group": "P4/mmm", "property": "orbital make-up of the electronic states", "method": {"name": "r²SCAN, with Löwdin's projections of the states", "program": "our DFT code", "known_error": "In our tests on 61 crystals, our DFT code and VASP agreed within 0.05 eV on a centre and 1 point on a share nine times in ten, but another choice of orbitals often changes a share by 10 to 60% of itself, and typically moves a centre by 0.1 eV, or by 0.3 for an early metal's d and 0.7 for a metal's p."}, "notes": ["Our DFT code projects the states on free atoms' orbitals, made orthogonal by Löwdin's method, and our own script averages over energy, so counts and shares are approximate.", "A shell's centre is the mean energy of the middle 80% of its filled states, over all its element's atoms, and its marks are the means around their 10% and 90% points. Its count includes its share of the bonds, so a formally empty shell has one too.", "In our tests against measurement (in arXiv:1505.05245 and arXiv:2007.11150), r²SCAN put the d states of Zn and Cd 1.6 to 3.2 eV too high.", "Energies are from the Fermi level, and states are counted down to −12 eV, or −17 for Zn 3d. A shell may have gaps between its marks, so its centre is a mean and needn't be a level. Weight in a distant band can pull a mark far out, and the centre too.", "Densities of states are of both spins, and are converged to about 5%, except beside narrow peaks and in dips. Those at the Fermi level are averaged over about 0.1 eV, so beside a steep edge they take in its tail.", "The rest of the states lies in shells that aren't named, such as most elements' outer s, or in no orbital, as between the atoms. Most metals' empty p shells aren't projected on, so their neighbours' counts and shares take in part of that weight.", "These states are calculated without spin–orbit coupling, which would split Au 5d."], "structure": {"cell": {"a": 3.937, "c": 11.761}, "sites": [["Pd", "1a", 0, 0, 0], ["Pd", "2e", 0, 0.5, 0.5], ["Pd", "2g", 0, 0, 0.3288], ["Pd", "4i", 0, 0.5, 0.1584], ["Au", "2h", 0.5, 0.5, 0.3297], ["Zn", "1c", 0.5, 0.5, 0]], "relaxed_in": "r²SCAN", "starting_structure": "a calculated one from the Alexandria database"}, "values": {"filled_shells": {"Pd 4d": {"electrons_per_atom": 9.4, "centre_eV": -2.38, "lower_mark_eV": -4.7, "upper_mark_eV": -0.6}, "Au 5d": {"electrons_per_atom": 9.7, "centre_eV": -4.04, "lower_mark_eV": -5.3, "upper_mark_eV": -1.2}, "Zn 3d": {"electrons_per_atom": 10.0, "centre_eV": -6.92, "lower_mark_eV": -7.0, "upper_mark_eV": -6.3}}, "states_at_the_fermi_level_per_eV_per_atom": 1.09, "mean_states_per_eV_per_atom_in_ranges_from_the_fermi_level": {"−1.5 to 0 eV": 1.76, "−0.3 to 0 eV": 1.23, "0 to 0.3 eV": 0.76, "0 to 1.5 eV": 0.37}, "shares_at_the_fermi_level_percent": {"Pd 4d": 87, "Au 5d": 3, "the rest": 10}, "states_at_the_fermi_level_per_eV_per_atom_of_its_element": {"Pd 4d": 1.26, "Au 5d": 0.18, "Zn 3d": 0.01}}, "ground_state": {"method": "r²SCAN", "program": "our DFT code", "energy_above_hull_meV_per_atom": 7, "magnetic_order": "none"}, "notes_on_the_results": {"notes": ["Within 1.5 eV of the Fermi level the density of states, per eV and atom and averaged over about 0.1 eV, is highest (2.08) at −1.35 eV. Within 1.5 eV of the Fermi level it is lowest (0.22) at the upper end of that range."]}, "run_times": {"this_property": ["Our DFT code, r²SCAN single point with density of states (12 atoms, 243 k-points, 1,734-point k-mesh for the density of states): 25 s on 16 vCPUs (AMD EPYC)."]}}